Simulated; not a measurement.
{"formula": "Cu3NbSe2S2", "space_group": "Cmm2", "property": "point defect", "of": {"defect": "interstitial H"}, "method": {"name": "HSE06 supercell at one k-point, with the atoms held where r²SCAN left them after a search in PBEsol, and corrected for its size", "program": "VASP 6.6.1, with our DFT code for the band gap and the permittivities, and pydefect 0.10.1 for the correction", "known_error": "Hydrogen's levels were 0.09 eV from measured ones on average in eight semiconductors."}, "notes": ["Charges from +1 to −1 were calculated, in a supercell of 48 atoms whose images lie 9.8 Å apart. There, at one mean-value k-point, away from Γ, VASP relaxed eleven defect structures with PBEsol, and then, with r²SCAN, the best at each charge that the defect held. A relaxation stops, often at its first step in the second functional, once it is predicted to gain under 4 meV more in the first or 8 meV in the second, and that gain is counted. One that runs out of steps may have up to 50 meV left. The size correction (after Kumagai and Oba) uses a static permittivity of 6.8 to 6.9 by axis.", "Only its likeliest places were calculated, so a lower one may have been missed. Only the nearest neighbours are listed, so longer bonds may be left out.", "The remaining notes are on the crystal's structure and ground state.", "r²SCAN puts Cu's and Ag's filled d levels too high, so such a compound's gap is typically 0.6 to 1.1 eV too narrow, and can close."], "structure": {"cell": {"a": 7.763, "b": 8.004, "c": 5.568}, "sites": [["Cu", "2a", 0, 0, 0], ["Cu", "4c", 0.25, 0.25, 0.4815], ["Nb", "2a", 0, 0, 0.4952], ["Se", "4d", 0.2585, 0, 0.7445], ["S", "4e", 0, 0.2344, 0.2519]], "relaxed_in": "r²SCAN", "starting_structure": "a calculated one from the Materials Project"}, "values": {"host_band_gap_eV": 2.32, "stable_charges": [1, -1], "further_charges_may_be_stable": true, "transition_levels": [{"charges": "+1/-1", "above_valence_band_eV": 1.36, "below_conduction_band_eV": 0.95}]}, "ground_state": {"method": "r²SCAN", "program": "our DFT code", "energy_above_hull_meV_per_atom": 0, "magnetic_order": "none"}, "notes_on_the_results": {"notes": ["VASP then ran HSE06 on three of the defect's structures and on the perfect cell, with the atoms held. Those are the states that were stable in r²SCAN or might become so, and the hybrid hasn't tested any other charge. The valence-band top is the perfect cell's highest level, moved by r²SCAN's step from its k-point to the true top, and the gap of 2.3 eV is HSE06's by our DFT code.", "As the Fermi level rises through the gap, the defect's charge goes from +1 to −1. (+1/−1) lies 1.36 eV above the valence-band top and 0.95 eV below the conduction-band bottom. It takes more than one electron at once, but there the charge 0 lies 0.04 eV higher, so near that a negative U isn't shown.", "Counting from the valence-band top, the study from r²SCAN's energies, in the same gap, has (+1/0) at 1.25 eV; (0/−1) at 1.46 eV.", "At a charge of +1, it has 1 S at 1.38 Å. At a charge of −1, it has 1 Nb at 1.78 Å and 1 Cu at 2.16 Å."]}, "run_times": {"this_property": ["Our DFT code, r²SCAN single point (8 atoms, 48 k-points): 9 s on 4 vCPUs (AMD EPYC).", "Our DFT code, HSE06 single point with band energies (8 atoms, 54 k-points, bands at 7 k-points): 76 s on 16 vCPUs (AMD EPYC).", "Our DFT code, r²SCAN single point with band energies (8 atoms, 108 k-points, bands at 4 k-points): 10 s on 4 vCPUs (AMD EPYC).", "Our DFT code, r²SCAN DFPT Γ-point phonons, permittivity and Born charges with their ground state (8 atoms, 96 k-points, further k-points of its own for the field's response): 42 s on 16 vCPUs (AMD EPYC).", "pydefect, finite-size charge corrections, 13 runs: 2 to 4 s each on 4 vCPUs, summing to 31 s.", "Its runs, timed or not, include those on the perfect crystal, and the semilocal search for the defect's structures."]}}